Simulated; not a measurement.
{"material": "amorphous SiO₂/largely crystalline HfO₂ with an oxide layer of 50% Tm and 50% Zr", "family": "dipole layers between amorphous silica and largely crystalline hafnia", "design": {"dopant": "Tm", "codopant": "Zr", "share": 50}, "added_cations_1e14_per_cm2": {"Tm": 3.63, "Zr": 3.63}, "method": "Learned potentials made this structure. NEP89 quenched the two films, and PET-MAD relaxed them, and then, with every mass set to 25 u, melted the middle of the stack at 5000 K, held it at 3200 K for 4.5 ps, cooled it to 1400 K in 9 ps and then to 100 K, and relaxed it. r²SCAN in our DFT code at 500 eV (PAW, Γ point, dipole correction) then relaxed it for up to 12 steps, towards 0.12 eV/Å. Atoms tagged 0 stayed where the potentials put them, and those tagged 2 moved as one body. The undoped stacks' and crystalline oxides' values were calculated beforehand in our DFT code, with the same PAW files. A threshold shift is the vacuum step of a blank, which is the same stack with a layer of HfO₂, less this stack's. The learned potential is poor for open 4f shells, so it melted Lu in place of Tm, and only the DFT relaxation tells the two apart. There Tm is trivalent, with its 4f electrons held in the core, so their levels are left out of the gap.", "check_against_measurements": "This method missed its check: for six elements, differences between mean shifts were 0.32 V off, where 0.25 was allowed and predicting no change gives 0.44. That supports a large change's direction, and not its size. The other quantities are unchecked. No measured shift was compared for Tm. No measured shift was compared for Zr.", "limits": "There is no silicon channel, gate metal or fixed charge, and the layer was put at the interface by hand. The potentials have no explicit long-range electrostatics. PET-MAD's energies favour large dipoles more than r²SCAN's do, so it probably exaggerates differences between layers. The slab's free faces can set its gap. The melt's height is fixed by an assumed volume for each oxide, which the added thickness mostly repeats.", "note": "This is one small glass. Its step scatters from glass to glass by 0.6 to 1.2 V, depending on the layer, so only the mean of many is a prediction. A state's shares are as our DFT code divides it among the atoms, and another division would give other shares.", "caution": "Some of these results are doubtful; see the notes after them.", "zero_of_the_shifts": "The blank only adds HfO₂ to HfO₂, which should shift nothing, yet its vacuum step lies 0.26 ± 0.05 V from that of the stack with no layer, for an unknown cause. So the zero of these shifts is unsure by about that much, and those from the blank were mostly more negative than the measured ones. This layer's mean shift is negative from the blank and positive from the stack with no layer, so the calculation doesn't show which way it moves a threshold.", "threshold_shift_of_all_cells_V": {"mean": -0.135, "standard_error": 0.071, "cells": 128, "mean_from_the_stack_with_no_layer": 0.13}, "r2SCAN": {"vacuum_step_hafnia_less_silica_eV": -2.52, "slab_gap_eV": 3.585, "highest_filled_state_shares": {"Si": 0.01, "O": 0.94, "Hf": 0.03, "Zr": 0.0, "Tm": 0.01}, "lowest_empty_state_shares": {"Si": 0.0, "O": 0.38, "Hf": 0.6, "Zr": 0.01, "Tm": 0.0}, "threshold_shift_V": 0.428, "largest_force_left_eV_per_angstrom": 0.104, "dopants": {"Tm": {"effective_coordination_number": 4.97, "oxygen_bond_angstrom": 2.201, "share_of_its_oxygens_on_Si": 0.41, "share_of_its_oxygens_on_Hf": 0.53}, "Zr": {"effective_coordination_number": 5.16, "oxygen_bond_angstrom": 2.082, "share_of_its_oxygens_on_Si": 0.24, "share_of_its_oxygens_on_Hf": 0.65}}, "Si_O_Si_bridges": 40, "oxygens_on_one_Si": 16, "O_O_bonds": 0}, "structure_from_the_learned_potentials": {"cell_angstrom": [10.5, 10.5, 29.0], "elements": "Si O Si Si Si O O O O Si O O Si O O O O O Si O O Si O O Si Si O Si O Si O O O O Si O O Si O Si O O O Si Si O Si Si Si O Si O O O Si O O O O O O O O Si O O O O O Si O O O Hf Hf Hf Hf Hf Hf O Hf O Hf O O O O O Hf Hf O O O O Hf O O O Hf O O O O O Hf O O O O Hf Hf Hf Hf O O O O O O O O Hf O Hf O O O Hf O O O O Hf O O O O Hf O Hf O O Hf O O Zr O O Tm O Tm O O Zr O Tm O O O O O Tm Zr O Zr O", "tags": "1111011000111011111000110010011000100100011110010011110001100100001101111212212111112121222112222111121212112122121122111121122111221122222212221111111111111111111111", "positions_angstrom": [[9.659, 8.131, 11.78], [9.991, 9.624, 12.221], [6.811, 7.262, 11.923], [2.318, 7.348, 9.462], [8.864, 7.868, 6.318], [0.816, 4.514, 12.039], [1.639, 6.139, 10.291], [5.533, 2.681, 6.655], [7.373, 4.471, 6.015], [2.384, 2.802, 8.87], [2.077, 0.407, 11.772], [9.462, 4.046, 10.203], [5.973, 4.246, 11.369], [10.433, 10.126, 8.546], [4.337, 10.087, 10.528], [8.669, 1.256, 9.753], [9.388, 7.956, 10.177], [3.463, 1.86, 9.632], [8.055, 7.438, 9.393], [9.747, 3.645, 5.366], [7.304, 3.575, 8.459], [9.928, 2.061, 5.746], [8.291, 7.595, 12.546], [10.22, 2.216, 11.975], [4.35, 5.27, 8.775], [6.373, 3.944, 7.165], [2.358, 8.56, 10.509], [0.784, 9.171, 7.534], [3.167, 4.187, 8.656], [1.42, 6.014, 11.91], [1.294, 7.372, 15.432], [6.188, 0.344, 5.636], [8.029, 0.079, 7.481], [1.421, 7.861, 8.219], [0.181, 3.416, 11.033], [2.064, 2.247, 7.407], [4.922, 0.519, 7.989], [4.928, 10.314, 16.184], [10.311, 8.581, 6.396], [8.949, 4.845, 6.148], [3.718, 6.763, 8.854], [5.072, 3.007, 16.564], [7.504, 0.944, 12.237], [8.544, 4.497, 9.001], [4.675, 0.815, 9.552], [1.906, 10.106, 6.85], [2.13, 1.106, 6.274], [7.448, 1.666, 10.793], [5.07, 1.144, 6.489], [5.334, 5.141, 7.506], [3.074, 9.669, 11.455], [5.78, 7.705, 13.078], [6.091, 1.331, 10.035], [7.856, 5.856, 9.492], [7.746, 10.481, 5.876], [3.649, 1.097, 5.69], [9.071, 6.394, 5.642], [5.199, 4.832, 10.074], [6.569, 5.643, 12.043], [9.815, 1.931, 7.375], [0.899, 1.515, 5.275], [3.508, 0.423, 15.634], [9.45, 4.824, 7.705], [9.256, 0.728, 8.314], [8.181, 7.773, 7.802], [7.981, 8.925, 5.436], [4.935, 10.478, 17.827], [7.219, 3.265, 11.103], [8.751, 1.072, 5.159], [10.366, 9.932, 20.124], [6.806, 7.884, 10.398], [1.143, 2.907, 9.843], [1.609, 2.131, 14.56], [7.011, 9.13, 23.412], [9.91, 8.716, 15.287], [8.761, 6.546, 22.313], [5.258, 1.294, 22.311], [4.907, 5.035, 16.787], [5.258, 6.543, 22.314], [6.862, 5.418, 17.598], [6.82, 5.131, 19.579], [7.505, 3.209, 14.404], [8.732, 2.096, 18.49], [0.102, 6.137, 17.866], [1.757, 10.425, 23.782], [1.644, 3.462, 16.866], [0.014, 5.137, 21.834], [0.3, 7.13, 12.346], [0.01, 9.132, 23.413], [1.758, 6.544, 22.318], [0.006, 10.386, 21.829], [1.978, 4.21, 19.498], [3.294, 6.012, 17.625], [3.507, 10.382, 21.827], [0.01, 3.88, 23.415], [7.01, 2.407, 22.023], [1.757, 2.731, 23.838], [3.415, 4.631, 15.315], [7.588, 1.287, 14.172], [1.74, 6.571, 20.23], [2.711, 6.202, 12.829], [8.76, 7.981, 23.84], [5.045, 1.13, 20.156], [5.258, 10.422, 23.784], [3.289, 10.434, 19.615], [0.01, 7.663, 22.023], [9.557, 1.311, 14.523], [10.058, 3.451, 19.322], [8.757, 10.423, 23.788], [3.442, 5.612, 19.643], [8.76, 1.295, 22.313], [3.51, 9.13, 23.411], [6.382, 9.734, 19.431], [1.759, 7.984, 23.842], [9.374, 8.709, 19.812], [6.14, 0.528, 15.426], [7.011, 10.38, 21.827], [3.508, 7.656, 22.026], [7.137, 3.179, 19.315], [8.689, 6.076, 19.881], [3.22, 1.739, 18.099], [5.426, 2.173, 18.459], [0.009, 2.414, 22.02], [1.392, 2.465, 18.739], [7.114, 0.873, 18.389], [7.01, 7.657, 22.024], [8.756, 5.172, 23.785], [8.932, 7.632, 18.086], [0.032, 1.533, 17.502], [7.088, 8.333, 18.285], [5.259, 2.73, 23.837], [3.505, 5.13, 21.831], [0.17, 5.306, 19.718], [5.291, 6.318, 20.204], [7.007, 5.131, 21.829], [3.508, 2.407, 22.024], [5.257, 5.172, 23.787], [3.508, 3.879, 23.414], [8.761, 2.731, 23.84], [1.756, 1.296, 22.309], [0.916, 9.858, 14.572], [5.26, 7.982, 23.838], [7.009, 3.878, 23.413], [1.759, 5.174, 23.794], [1.919, 1.395, 20.299], [0.536, 0.69, 12.953], [1.364, 9.637, 19.557], [5.929, 5.868, 15.232], [4.574, 5.572, 13.477], [9.895, 9.065, 17.172], [8.016, 4.856, 15.653], [8.575, 7.102, 15.928], [8.214, 9.527, 14.696], [1.399, 5.63, 16.28], [4.83, 4.175, 18.883], [6.71, 8.054, 14.973], [4.634, 8.993, 19.847], [4.818, 8.731, 15.791], [3.45, 9.062, 12.881], [8.626, 3.13, 16.791], [4.925, 3.789, 12.491], [2.767, 8.903, 14.742], [10.401, 2.652, 15.723], [9.43, 0.791, 19.95], [3.104, 2.497, 15.821], [10.329, 4.691, 15.373]]}, "structure_after_r2SCAN": {"cell_angstrom": [10.5, 10.5, 29.0], "elements": "Si O Si Si Si O O O O Si O O Si O O O O O Si O O Si O O Si Si O Si O Si O O O O Si O O Si O Si O O O Si Si O Si Si Si O Si O O O Si O O O O O O O O Si O O O O O Si O O O Hf Hf Hf Hf Hf Hf O Hf O Hf O O O O O Hf Hf O O O O Hf O O O Hf O O O O O Hf O O O O Hf Hf Hf Hf O O O O O O O O Hf O Hf O O O Hf O O O O Hf O O O O Hf O Hf O O Hf O O Zr O O Tm O Tm O O Zr O Tm O O O O O Tm Zr O Zr O", "tags": "1111011000111011111000110010011000100100011110010011110001100100001101111212212111112121222112222111121212112122121122111121122111221122222212221111111111111111111111", "positions_angstrom": [[9.695, 8.104, 11.743], [10.02, 9.604, 12.161], [6.854, 7.274, 11.914], [2.324, 7.353, 9.448], [8.864, 7.868, 6.318], [0.846, 4.514, 12.034], [1.642, 6.158, 10.294], [5.533, 2.681, 6.655], [7.373, 4.471, 6.015], [2.384, 2.802, 8.87], [2.139, 0.405, 11.726], [9.468, 4.089, 10.212], [5.993, 4.248, 11.355], [10.433, 10.126, 8.546], [4.412, 10.088, 10.492], [8.669, 1.276, 9.739], [9.43, 7.894, 10.15], [3.444, 1.85, 9.64], [8.068, 7.428, 9.381], [9.747, 3.645, 5.366], [7.304, 3.575, 8.459], [9.928, 2.061, 5.746], [8.344, 7.558, 12.529], [10.237, 2.218, 11.947], [4.35, 5.27, 8.775], [6.373, 3.944, 7.165], [2.398, 8.574, 10.48], [0.784, 9.171, 7.534], [3.167, 4.187, 8.656], [1.441, 6.015, 11.906], [1.355, 7.322, 15.339], [6.188, 0.344, 5.636], [8.029, 0.079, 7.481], [1.421, 7.861, 8.219], [0.188, 3.432, 11.018], [2.064, 2.247, 7.407], [4.922, 0.519, 7.989], [4.963, 10.257, 16.103], [10.311, 8.581, 6.396], [8.949, 4.845, 6.148], [3.718, 6.763, 8.854], [5.161, 2.977, 16.456], [7.516, 0.91, 12.178], [8.543, 4.502, 8.997], [4.686, 0.845, 9.537], [1.906, 10.106, 6.85], [2.13, 1.106, 6.274], [7.45, 1.694, 10.767], [5.07, 1.144, 6.489], [5.334, 5.141, 7.506], [3.144, 9.675, 11.404], [5.844, 7.722, 13.084], [6.07, 1.444, 10.019], [7.831, 5.853, 9.482], [7.746, 10.481, 5.876], [3.649, 1.097, 5.69], [9.071, 6.394, 5.642], [5.201, 4.83, 10.073], [6.576, 5.661, 12.014], [9.815, 1.931, 7.375], [0.899, 1.515, 5.275], [3.575, 0.401, 15.533], [9.45, 4.824, 7.705], [9.256, 0.728, 8.314], [8.181, 7.773, 7.802], [7.981, 8.925, 5.436], [5.01, 10.451, 17.735], [7.261, 3.287, 11.126], [8.751, 1.072, 5.159], [10.448, 9.908, 20.001], [6.847, 7.916, 10.401], [1.128, 2.917, 9.821], [1.687, 2.104, 14.449], [7.108, 9.08, 23.29], [10.014, 8.653, 15.155], [8.858, 6.496, 22.191], [5.356, 1.244, 22.188], [5.0, 5.004, 16.699], [5.356, 6.494, 22.192], [6.976, 5.362, 17.498], [6.92, 5.089, 19.47], [7.53, 3.133, 14.339], [8.82, 2.066, 18.372], [0.193, 6.106, 17.756], [1.855, 10.375, 23.659], [1.738, 3.418, 16.753], [0.111, 5.088, 21.712], [0.329, 7.128, 12.368], [0.108, 9.083, 23.29], [1.856, 6.494, 22.195], [0.104, 10.337, 21.706], [2.074, 4.187, 19.369], [3.397, 5.996, 17.53], [3.605, 10.332, 21.704], [0.108, 3.831, 23.292], [7.108, 2.357, 21.9], [1.855, 2.681, 23.716], [3.481, 4.646, 15.242], [7.654, 1.216, 14.104], [1.832, 6.534, 20.117], [2.728, 6.232, 12.827], [8.858, 7.932, 23.718], [5.143, 1.093, 20.036], [5.356, 10.373, 23.661], [3.395, 10.403, 19.489], [0.108, 7.613, 21.9], [9.624, 1.292, 14.447], [10.153, 3.416, 19.208], [8.855, 10.374, 23.665], [3.534, 5.595, 19.524], [8.858, 1.245, 22.19], [3.608, 9.08, 23.289], [6.485, 9.693, 19.267], [1.857, 7.934, 23.719], [9.431, 8.703, 19.682], [6.217, 0.379, 15.334], [7.109, 10.33, 21.705], [3.606, 7.607, 21.903], [7.231, 3.137, 19.218], [8.78, 6.056, 19.782], [3.314, 1.706, 17.996], [5.522, 2.151, 18.348], [0.107, 2.365, 21.898], [1.494, 2.434, 18.629], [7.206, 0.842, 18.242], [7.108, 7.607, 21.901], [8.854, 5.123, 23.662], [9.038, 7.596, 17.947], [0.118, 1.499, 17.406], [7.18, 8.326, 18.069], [5.357, 2.681, 23.715], [3.603, 5.08, 21.709], [0.262, 5.265, 19.59], [5.394, 6.284, 20.087], [7.105, 5.081, 21.707], [3.606, 2.358, 21.901], [5.355, 5.122, 23.664], [3.606, 3.829, 23.292], [8.859, 2.682, 23.718], [1.854, 1.246, 22.187], [0.99, 9.83, 14.474], [5.357, 7.932, 23.715], [7.107, 3.829, 23.29], [1.857, 5.124, 23.671], [2.014, 1.362, 20.185], [0.579, 0.673, 12.87], [1.449, 9.612, 19.442], [6.016, 5.867, 15.173], [4.623, 5.618, 13.433], [10.02, 9.011, 17.046], [8.096, 4.813, 15.525], [8.67, 7.067, 15.837], [8.331, 9.504, 14.61], [1.502, 5.579, 16.157], [4.931, 4.148, 18.78], [6.785, 8.079, 14.982], [4.746, 8.958, 19.721], [4.817, 8.671, 15.756], [3.565, 9.066, 12.809], [8.717, 3.108, 16.691], [4.944, 3.805, 12.482], [2.823, 8.838, 14.644], [10.49, 2.61, 15.631], [9.511, 0.773, 19.859], [3.19, 2.462, 15.682], [10.418, 4.653, 15.28]]}, "notes_on_the_results": {"known_limit": "Where our DFT code holds a lanthanide's 4f shell in the core, it uses pslibrary's PAW files with an added f projector. That projector was set by agreement with VASP, so a repeat in VASP isn't wholly independent. "}, "run_times": ["melt and quench of 2 cells with the learned potential PET-MAD, 64 runs (166 atoms): 2,627 to 6,850 s each on 4 vCPUs (AMD EPYC, Intel Xeon).", "r²SCAN relaxation in our DFT code, 128 runs (166 atoms): 137 to 1,995 s each on 16 vCPUs (AMD EPYC, Intel Xeon).", "HSE06 single point in our DFT code, 4 runs (166 atoms): 693 to 1,357 s each on 16 vCPUs (AMD EPYC, Intel Xeon)."]}